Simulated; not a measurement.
{"material": "amorphous Ti₀.₉Mg₀.₁O₁.₉ on GaN", "family": "amorphous insulators on GaN and silicon carbide", "design": {"channel": "GaN", "host": "Ti", "guest": "Mg", "share": 0.1, "nitrogen": 0}, "what": "one periodic stack of amorphous Ti₀.₉Mg₀.₁O₁.₉ and GaN(0001), with two interfaces", "formula": "Ga120Mg4Ti35H18N120O83", "method": "Quenched from the melt with the learned potential PET-MAD, and partly relaxed in r²SCAN with the channel's inner planes held. The barriers use this stack's line-up, HSE06 edges for the channel, and dielectric-dependent PBE0 edges for the vibrating glass. The channel is two mirrored halves, whose backs are capped with hydrogen and face each other across a gap.", "check_against_measurements": {"summary": "Barriers for holes were compared with 18 photoemission values from three groups, mostly of simple oxides on GaN. A change of insulator within one group's values was 0.63 eV off, against 1.03 eV for predicting no change, but among the metal oxides alone it was hardly better than predicting no change. Barriers for electrons failed the same check (1.6 eV off, no better than no change), and oxynitrides, the interface's own dipole and the other properties are unchecked.", "properties": {"barrier for holes": {"bar": "missed, with an error in a change of 0.63 eV, where 0.5 was allowed and predicting no change gives 1.03", "least_change_taken_as_resolved": "0.65 eV"}}, "failed": {"barrier for electrons": "an error in a change of 1.63 eV, against a bar of 0.50 and 1.60 for predicting no change"}}, "known_limit": "Against 12 measured cases on GaN and SiC, ten of this method's conduction edges were within about 0.8 eV, as often high as low. MgO's was about 3 eV too low, and that of an oxide of Al and Ti 1.5 eV too high. So a change in the barrier for electrons between insulators was no better than predicting none.", "caveats": ["By our own rule, a cell is partly crystallised if its cations' strongest Bragg peak is over half a perfect crystal's. Glassy ones have 0.15 to 0.4 of it, and some lie between.", "The hybrid's gaps of these glasses can miss those of real films by about 2 eV either way. Silica's is 9.9 eV against a measured 8.9 (Afanas'ev and Stesmans, 2000), and MgO's barriers on GaN are 2.3 eV for holes and 0.1 for electrons, against a measured 1.2 and 2.8 (Supardan and colleagues, 2019)."], "against_photoemission": "This very pair wasn't compared. In the check's TiO₂ on GaN, the insulator's conduction edge over the channel's valence edge is 0.53 eV above one group's measured value, and the barrier for holes is 0.34 eV above one group's measured value. This design may miss by another amount.", "quench_ps": 13.8, "partly_crystallised": false, "strongest_bragg_peak_of_the_cations": 0.268, "barriers_ev": {"electrons": 0.552, "holes": 0.944}, "r2scan_gap_at_one_k_point_ev": 2.424, "largest_force_left_ev_angstrom": 0.788, "structure_from_learned_potential": {"lattice_angstrom": [[9.567, 5.524, 0.0], [-9.567, 5.524, 0.0], [0.0, 0.0, 45.508]], "sites_fractional": [["Ga", 0.9922, 0.497, 0.6149], ["Ga", 0.1591, 0.8319, 0.6151], ["Ga", 0.9927, 0.9968, 0.6153], ["Ga", 0.1638, 0.3326, 0.6168], ["Ga", 0.3307, 0.6686, 0.6143], ["Ga", 0.3213, 0.1601, 0.6157], ["Ga", 0.4954, 0.5031, 0.6146], ["Ga", 0.661, 0.8353, 0.616], ["Ga", 0.4949, 0.0063, 0.6179], ["Ga", 0.6617, 0.3319, 0.6193], ["Ga", 0.8251, 0.6664, 0.6175], ["Ga", 0.8271, 0.1676, 0.6167], ["N", 0.1613, 0.6649, 0.602], ["N", 0.327, 0.9965, 0.6016], ["N", 0.1586, 0.1644, 0.6019], ["N", 0.3275, 0.5001, 0.6015], ["N", 0.4959, 0.8391, 0.6027], ["N", 0.4927, 0.331, 0.6042], ["N", 0.6617, 0.6697, 0.6013], ["N", 0.8282, 0.0016, 0.6024], ["N", 0.6617, 0.1688, 0.6023], ["N", 0.826, 0.4998, 0.6029], ["N", 0.9925, 0.8295, 0.6016], ["N", 0.9965, 0.3314, 0.6027], ["Ga", 0.1659, 0.6665, 0.5591], ["Ga", 0.3332, 0.9993, 0.5592], ["Ga", 0.1657, 0.1664, 0.5593], ["Ga", 0.3324, 0.4996, 0.559], ["Ga", 0.5001, 0.835, 0.5596], ["Ga", 0.4998, 0.3327, 0.5603], ["Ga", 0.6668, 0.6676, 0.5591], ["Ga", 0.8327, 0.0004, 0.5596], ["Ga", 0.6659, 0.1672, 0.5599], ["Ga", 0.8316, 0.4999, 0.56], ["Ga", 0.9987, 0.8323, 0.5592], ["Ga", 0.9997, 0.3326, 0.5597], ["N", 0.0, 0.5, 0.5454], ["N", 0.1667, 0.8333, 0.5454], ["N", 0.0, 0.0, 0.5454], ["N", 0.1667, 0.3333, 0.5454], ["N", 0.3333, 0.6667, 0.5454], ["N", 0.3333, 0.1667, 0.5454], ["N", 0.5, 0.5, 0.5454], ["N", 0.6667, 0.8333, 0.5454], ["N", 0.5, 0.0, 0.5454], ["N", 0.6667, 0.3333, 0.5454], ["N", 0.8333, 0.6667, 0.5454], ["N", 0.8333, 0.1667, 0.5454], ["Ga", 0.0, 0.5, 0.5024], ["Ga", 0.1667, 0.8333, 0.5024], ["Ga", 0.0, 0.0, 0.5024], ["Ga", 0.1667, 0.3333, 0.5024], ["Ga", 0.3333, 0.6667, 0.5024], ["Ga", 0.3333, 0.1667, 0.5024], ["Ga", 0.5, 0.5, 0.5024], ["Ga", 0.6667, 0.8333, 0.5024], ["Ga", 0.5, 0.0, 0.5024], ["Ga", 0.6667, 0.3333, 0.5024], ["Ga", 0.8333, 0.6667, 0.5024], ["Ga", 0.8333, 0.1667, 0.5024], ["N", 0.1667, 0.6667, 0.4883], ["N", 0.3333, 1.0, 0.4883], ["N", 0.1667, 0.1667, 0.4883], ["N", 0.3333, 0.5, 0.4883], ["N", 0.5, 0.8333, 0.4883], ["N", 0.5, 0.3333, 0.4883], ["N", 0.6667, 0.6667, 0.4883], ["N", 0.8333, 1.0, 0.4883], ["N", 0.6667, 0.1667, 0.4883], ["N", 0.8333, 0.5, 0.4883], ["N", 0.0, 0.8333, 0.4883], ["N", 1.0, 0.3333, 0.4883], ["Ga", 0.1667, 0.6667, 0.4453], ["Ga", 0.3333, 1.0, 0.4453], ["Ga", 0.1667, 0.1667, 0.4453], ["Ga", 0.3333, 0.5, 0.4453], ["Ga", 0.5, 0.8333, 0.4453], ["Ga", 0.5, 0.3333, 0.4453], ["Ga", 0.6667, 0.6667, 0.4453], ["Ga", 0.8333, 1.0, 0.4453], ["Ga", 0.6667, 0.1667, 0.4453], ["Ga", 0.8333, 0.5, 0.4453], ["Ga", 0.0, 0.8333, 0.4453], ["Ga", 1.0, 0.3333, 0.4453], ["N", 0.0, 0.5, 0.4313], ["N", 0.1667, 0.8333, 0.4313], ["N", 0.0, 0.0, 0.4313], ["N", 0.1667, 0.3333, 0.4313], ["N", 0.3333, 0.6667, 0.4313], ["N", 0.3333, 0.1667, 0.4313], ["N", 0.5, 0.5, 0.4313], ["N", 0.6667, 0.8333, 0.4313], ["N", 0.5, 0.0, 0.4313], ["N", 0.6667, 0.3333, 0.4313], ["N", 0.8333, 0.6667, 0.4313], ["N", 0.8333, 0.1667, 0.4313], ["Ga", 0.0, 0.5, 0.3883], ["Ga", 0.1667, 0.8333, 0.3883], ["Ga", 0.0, 0.0, 0.3883], ["Ga", 0.1667, 0.3333, 0.3883], ["Ga", 0.3333, 0.6667, 0.3883], ["Ga", 0.3333, 0.1667, 0.3883], ["Ga", 0.5, 0.5, 0.3883], ["Ga", 0.6667, 0.8333, 0.3883], ["Ga", 0.5, 0.0, 0.3883], ["Ga", 0.6667, 0.3333, 0.3883], ["Ga", 0.8333, 0.6667, 0.3883], ["Ga", 0.8333, 0.1667, 0.3883], ["N", 0.1667, 0.6667, 0.3742], ["N", 0.3333, 1.0, 0.3742], ["N", 0.1667, 0.1667, 0.3742], ["N", 0.3333, 0.5, 0.3742], ["N", 0.5, 0.8333, 0.3742], ["N", 0.5, 0.3333, 0.3742], ["N", 0.6667, 0.6667, 0.3742], ["N", 0.8333, 1.0, 0.3742], ["N", 0.6667, 0.1667, 0.3742], ["N", 0.8333, 0.5, 0.3742], ["N", 0.0, 0.8333, 0.3742], ["N", 1.0, 0.3333, 0.3742], ["H", 0.3333, 1.0, 0.3518], ["H", 0.1667, 0.1667, 0.3518], ["H", 0.3333, 0.5, 0.3518], ["H", 0.5, 0.8333, 0.3518], ["H", 0.6667, 0.6667, 0.3518], ["H", 0.6667, 0.1667, 0.3518], ["H", 0.8333, 0.5, 0.3518], ["H", 0.0, 0.8333, 0.3518], ["H", 1.0, 0.3333, 0.3518], ["Ga", 0.0064, 0.5012, 0.0009], ["Ga", 0.1693, 0.8349, 0.0071], ["Ga", 0.0022, 0.0012, 0.9999], ["Ga", 0.1705, 0.3338, 0.9986], ["Ga", 0.3396, 0.6666, 0.9993], ["Ga", 0.3342, 0.1716, 0.9966], ["Ga", 0.5044, 0.5004, 0.001], ["Ga", 0.6724, 0.8349, 0.9993], ["Ga", 0.5057, 0.0034, 0.9987], ["Ga", 0.6733, 0.3366, 0.9987], ["Ga", 0.8349, 0.6647, 0.0007], ["Ga", 0.8385, 0.1688, 0.0034], ["N", 0.1727, 0.6691, 0.0143], ["N", 0.3368, 0.0045, 0.0124], ["N", 0.1683, 0.167, 0.0134], ["N", 0.3374, 0.4999, 0.0141], ["N", 0.5041, 0.8357, 0.0128], ["N", 0.5038, 0.3308, 0.0133], ["N", 0.6697, 0.6675, 0.0148], ["N", 0.8364, 0.0007, 0.0148], ["N", 0.6684, 0.1692, 0.0142], ["N", 0.839, 0.501, 0.0143], ["N", 0.0014, 0.8323, 0.0149], ["N", 0.0078, 0.3365, 0.0153], ["Ga", 0.1674, 0.6653, 0.0578], ["Ga", 0.336, 0.0033, 0.0569], ["Ga", 0.1671, 0.1672, 0.0563], ["Ga", 0.3336, 0.4994, 0.0568], ["Ga", 0.5009, 0.8337, 0.0563], ["Ga", 0.5006, 0.3326, 0.0564], ["Ga", 0.6667, 0.6668, 0.0572], ["Ga", 0.8335, 0.9995, 0.0573], ["Ga", 0.6667, 0.1676, 0.057], ["Ga", 0.8336, 0.4997, 0.057], ["Ga", 0.9985, 0.8331, 0.058], ["Ga", 0.0019, 0.3339, 0.0575], ["N", 0.0, 0.5, 0.0711], ["N", 0.1667, 0.8333, 0.0711], ["N", 0.0, 0.0, 0.0711], ["N", 0.1667, 0.3333, 0.0711], ["N", 0.3333, 0.6667, 0.0711], ["N", 0.3333, 0.1667, 0.0711], ["N", 0.5, 0.5, 0.0711], ["N", 0.6667, 0.8333, 0.0711], ["N", 0.5, 0.0, 0.0711], ["N", 0.6667, 0.3333, 0.0711], ["N", 0.8333, 0.6667, 0.0711], ["N", 0.8333, 0.1667, 0.0711], ["Ga", 0.0, 0.5, 0.1141], ["Ga", 0.1667, 0.8333, 0.1141], ["Ga", 0.0, 0.0, 0.1141], ["Ga", 0.1667, 0.3333, 0.1141], ["Ga", 0.3333, 0.6667, 0.1141], ["Ga", 0.3333, 0.1667, 0.1141], ["Ga", 0.5, 0.5, 0.1141], ["Ga", 0.6667, 0.8333, 0.1141], ["Ga", 0.5, 0.0, 0.1141], ["Ga", 0.6667, 0.3333, 0.1141], ["Ga", 0.8333, 0.6667, 0.1141], ["Ga", 0.8333, 0.1667, 0.1141], ["N", 0.1667, 0.6667, 0.1282], ["N", 0.3333, 1.0, 0.1282], ["N", 0.1667, 0.1667, 0.1282], ["N", 0.3333, 0.5, 0.1282], ["N", 0.5, 0.8333, 0.1282], ["N", 0.5, 0.3333, 0.1282], ["N", 0.6667, 0.6667, 0.1282], ["N", 0.8333, 1.0, 0.1282], ["N", 0.6667, 0.1667, 0.1282], ["N", 0.8333, 0.5, 0.1282], ["N", 0.0, 0.8333, 0.1282], ["N", 1.0, 0.3333, 0.1282], ["Ga", 0.1667, 0.6667, 0.1712], ["Ga", 0.3333, 1.0, 0.1712], ["Ga", 0.1667, 0.1667, 0.1712], ["Ga", 0.3333, 0.5, 0.1712], ["Ga", 0.5, 0.8333, 0.1712], ["Ga", 0.5, 0.3333, 0.1712], ["Ga", 0.6667, 0.6667, 0.1712], ["Ga", 0.8333, 1.0, 0.1712], ["Ga", 0.6667, 0.1667, 0.1712], ["Ga", 0.8333, 0.5, 0.1712], ["Ga", 0.0, 0.8333, 0.1712], ["Ga", 1.0, 0.3333, 0.1712], ["N", 0.0, 0.5, 0.1853], ["N", 0.1667, 0.8333, 0.1853], ["N", 0.0, 0.0, 0.1853], ["N", 0.1667, 0.3333, 0.1853], ["N", 0.3333, 0.6667, 0.1853], ["N", 0.3333, 0.1667, 0.1853], ["N", 0.5, 0.5, 0.1853], ["N", 0.6667, 0.8333, 0.1853], ["N", 0.5, 0.0, 0.1853], ["N", 0.6667, 0.3333, 0.1853], ["N", 0.8333, 0.6667, 0.1853], ["N", 0.8333, 0.1667, 0.1853], ["Ga", 0.0, 0.5, 0.2283], ["Ga", 0.1667, 0.8333, 0.2283], ["Ga", 0.0, 0.0, 0.2283], ["Ga", 0.1667, 0.3333, 0.2283], ["Ga", 0.3333, 0.6667, 0.2283], ["Ga", 0.3333, 0.1667, 0.2283], ["Ga", 0.5, 0.5, 0.2283], ["Ga", 0.6667, 0.8333, 0.2283], ["Ga", 0.5, 0.0, 0.2283], ["Ga", 0.6667, 0.3333, 0.2283], ["Ga", 0.8333, 0.6667, 0.2283], ["Ga", 0.8333, 0.1667, 0.2283], ["N", 0.1667, 0.6667, 0.2423], ["N", 0.3333, 1.0, 0.2423], ["N", 0.1667, 0.1667, 0.2423], ["N", 0.3333, 0.5, 0.2423], ["N", 0.5, 0.8333, 0.2423], ["N", 0.5, 0.3333, 0.2423], ["N", 0.6667, 0.6667, 0.2423], ["N", 0.8333, 1.0, 0.2423], ["N", 0.6667, 0.1667, 0.2423], ["N", 0.8333, 0.5, 0.2423], ["N", 0.0, 0.8333, 0.2423], ["N", 1.0, 0.3333, 0.2423], ["H", 0.3333, 1.0, 0.2648], ["H", 0.1667, 0.1667, 0.2648], ["H", 0.3333, 0.5, 0.2648], ["H", 0.5, 0.8333, 0.2648], ["H", 0.6667, 0.6667, 0.2648], ["H", 0.6667, 0.1667, 0.2648], ["H", 0.8333, 0.5, 0.2648], ["H", 0.0, 0.8333, 0.2648], ["H", 1.0, 0.3333, 0.2648], ["O", 0.8136, 0.5246, 0.8897], ["O", 0.5255, 0.2849, 0.7857], ["Ti", 0.7541, 0.4016, 0.8588], ["Ti", 0.4747, 0.3083, 0.7508], ["O", 0.2609, 0.6473, 0.9062], ["O", 0.6491, 0.8475, 0.657], ["O", 0.8304, 0.4851, 0.8258], ["O", 0.5789, 0.9583, 0.8532], ["O", 0.6385, 0.6876, 0.7017], ["Ti", 0.4234, 0.0202, 0.8567], ["O", 0.1894, 0.3272, 0.6564], ["O", 0.4913, 0.8844, 0.8027], ["O", 0.6994, 0.8336, 0.9597], ["O", 0.9787, 0.3509, 0.7038], ["O", 0.9329, 0.854, 0.9039], ["Ti", 0.4686, 0.2651, 0.8249], ["O", 0.0228, 0.4916, 0.9604], ["O", 0.8572, 0.2546, 0.8024], ["Ti", 0.3386, 0.3074, 0.9275], ["O", 0.5794, 0.3778, 0.8525], ["Ti", 0.649, 0.4918, 0.9363], ["O", 0.9609, 0.1195, 0.7643], ["Ti", 0.1138, 0.1287, 0.7421], ["O", 0.3474, 0.4843, 0.9174], ["O", 0.8467, 0.196, 0.9638], ["O", 0.2747, 0.9698, 0.7], ["Ti", 0.1563, 0.6558, 0.6708], ["O", 0.8303, 0.4868, 0.7042], ["O", 0.7882, 0.0133, 0.8157], ["O", 0.0015, 0.4974, 0.6558], ["O", 0.3847, 0.6234, 0.8088], ["O", 0.7562, 0.7919, 0.8589], ["O", 0.5148, 0.3553, 0.9141], ["Ti", 0.1179, 0.9544, 0.6815], ["O", 0.0257, 0.6811, 0.7505], ["Ti", 0.407, 0.7456, 0.7732], ["O", 0.1338, 0.8021, 0.6559], ["Ti", 0.6985, 0.0188, 0.6838], ["Ti", 0.6691, 0.8893, 0.8741], ["O", 0.6869, 0.6528, 0.9133], ["Ti", 0.1121, 0.7559, 0.8304], ["O", 0.656, 0.0802, 0.7654], ["Ti", 0.2618, 0.3232, 0.6906], ["O", 0.0898, 0.9553, 0.7484], ["O", 0.7756, 0.6933, 0.7545], ["O", 0.5855, 0.8826, 0.9116], ["Mg", 0.8498, 0.2094, 0.7453], ["O", 0.7813, 0.6652, 0.6566], ["Mg", 0.4166, 0.758, 0.8392], ["O", 0.9709, 0.953, 0.6547], ["O", 0.131, 0.3346, 0.799], ["O", 0.5217, 0.4853, 0.9611], ["Mg", 0.9589, 0.9514, 0.8615], ["O", 0.8256, 0.6606, 0.96], ["O", 0.3277, 0.6784, 0.6558], ["Ti", 0.5733, 0.0408, 0.9223], ["Mg", 0.6426, 0.4822, 0.6825], ["Ti", 0.9248, 0.4443, 0.7954], ["O", 0.5615, 0.1474, 0.8287], ["Ti", 0.5275, 0.0231, 0.7353], ["O", 0.493, 0.7013, 0.8716], ["Ti", 0.478, 0.6576, 0.6781], ["O", 0.1679, 0.3212, 0.7277], ["O", 0.9951, 0.4081, 0.7578], ["O", 0.7393, 0.1964, 0.9129], ["O", 0.0889, 0.3103, 0.8622], ["O", 0.3549, 0.8751, 0.7537], ["Ti", 0.1632, 0.8508, 0.7591], ["Ti", 0.1835, 0.4973, 0.9381], ["Ti", 0.1327, 0.4691, 0.7312], ["O", 0.2376, 0.2181, 0.8928], ["O", 0.8531, 0.0466, 0.8811], ["Ti", 0.8578, 0.3298, 0.9422], ["O", 0.4514, 0.044, 0.8954], ["Ti", 0.8403, 0.8212, 0.9424], ["O", 0.0644, 0.0993, 0.8327], ["O", 0.0846, 0.5961, 0.8122], ["O", 0.8063, 0.1732, 0.6569], ["Ti", 0.8194, 0.8225, 0.6804], ["O", 0.5316, 0.9121, 0.706], ["O", 0.96, 0.8203, 0.7003], ["O", 0.1384, 0.1195, 0.7009], ["O", 0.4973, 0.5408, 0.6544], ["O", 0.6159, 0.4651, 0.7286], ["O", 0.5504, 0.76, 0.7543], ["O", 0.988, 0.7762, 0.8532], ["O", 0.4577, 0.4757, 0.766], ["Ti", 0.3146, 0.455, 0.7925], ["O", 0.718, 0.3735, 0.9574], ["Ti", 0.9686, 0.1618, 0.8039], ["O", 0.4869, 0.1627, 0.7262], ["Ti", 0.6522, 0.0539, 0.8084], ["O", 0.3491, 0.3506, 0.8251], ["O", 0.186, 0.3503, 0.9581], ["Ti", 0.8361, 0.5683, 0.7409], ["O", 0.5126, 0.0228, 0.9587], ["O", 0.2753, 0.0978, 0.6542], ["O", 0.3291, 0.1141, 0.8462], ["O", 0.3524, 0.5263, 0.7017], ["O", 0.1562, 0.8662, 0.7985], ["Ti", 0.8218, 0.6989, 0.883], ["Ti", 0.8359, 0.3401, 0.6846], ["O", 0.496, 0.05, 0.6576], ["Ti", 0.604, 0.6282, 0.7427], ["O", 0.2856, 0.2106, 0.758], ["Ti", 0.4166, 0.1244, 0.682], ["O", 0.4198, 0.3057, 0.6895], ["O", 0.2695, 0.5663, 0.7608], ["O", 0.7182, 0.1702, 0.7095], ["O", 0.3201, 0.1894, 0.957], ["O", 0.3188, 0.6465, 0.9595], ["O", 0.2893, 0.8332, 0.8486], ["O", 0.1652, 0.6295, 0.7079], ["O", 0.8227, 0.2803, 0.8599], ["O", 0.9866, 0.9583, 0.9611], ["Ti", 0.207, 0.2457, 0.8545], ["O", 0.6721, 0.3435, 0.6594], ["Ti", 0.4279, 0.6726, 0.909], ["Ti", 0.9243, 0.2407, 0.8834], ["O", 0.0062, 0.3693, 0.9141], ["O", 0.7957, 0.4458, 0.7694], ["O", 0.8169, 0.9793, 0.7006]]}, "structure_after_r2scan": {"lattice_angstrom": [[9.567, 5.524, 0.0], [-9.567, 5.524, 0.0], [0.0, 0.0, 45.508]], "sites_fractional": [["Ga", 0.9917, 0.4966, 0.6129], ["Ga", 0.1608, 0.8254, 0.6167], ["Ga", 0.9955, 0.9934, 0.6157], ["Ga", 0.1654, 0.3294, 0.6163], ["Ga", 0.3303, 0.6647, 0.6148], ["Ga", 0.3242, 0.1583, 0.6169], ["Ga", 0.4972, 0.499, 0.615], ["Ga", 0.6615, 0.8329, 0.6171], ["Ga", 0.4976, 0.0041, 0.6187], ["Ga", 0.6651, 0.3306, 0.6195], ["Ga", 0.826, 0.6632, 0.6174], ["Ga", 0.8299, 0.1662, 0.6165], ["N", 0.1637, 0.6627, 0.6015], ["N", 0.3279, 0.9936, 0.6029], ["N", 0.1611, 0.1607, 0.6021], ["N", 0.3303, 0.4978, 0.6018], ["N", 0.4962, 0.8359, 0.6033], ["N", 0.4949, 0.3279, 0.6044], ["N", 0.6622, 0.6676, 0.6018], ["N", 0.8302, 0.9986, 0.6031], ["N", 0.6637, 0.1668, 0.6025], ["N", 0.8237, 0.4975, 0.6018], ["N", 0.9955, 0.8261, 0.6022], ["N", 0.9989, 0.3306, 0.6024], ["Ga", 0.1667, 0.667, 0.559], ["Ga", 0.333, 0.9989, 0.56], ["Ga", 0.1662, 0.1657, 0.5594], ["Ga", 0.333, 0.4996, 0.5592], ["Ga", 0.5001, 0.8348, 0.56], ["Ga", 0.4999, 0.3322, 0.5604], ["Ga", 0.6668, 0.6674, 0.5595], ["Ga", 0.8329, 0.9998, 0.5599], ["Ga", 0.6659, 0.167, 0.56], ["Ga", 0.8306, 0.4997, 0.5595], ["Ga", 0.9994, 0.8318, 0.5596], ["Ga", 1.0, 0.3323, 0.5594], ["N", 0.0, 0.5, 0.5454], ["N", 0.1667, 0.8333, 0.5454], ["N", 0.0, 0.0, 0.5454], ["N", 0.1667, 0.3333, 0.5454], ["N", 0.3333, 0.6667, 0.5454], ["N", 0.3333, 0.1667, 0.5454], ["N", 0.5, 0.5, 0.5454], ["N", 0.6667, 0.8333, 0.5454], ["N", 0.5, 0.0, 0.5454], ["N", 0.6667, 0.3333, 0.5454], ["N", 0.8333, 0.6667, 0.5454], ["N", 0.8333, 0.1667, 0.5454], ["Ga", 0.0, 0.5, 0.5024], ["Ga", 0.1667, 0.8333, 0.5024], ["Ga", 0.0, 0.0, 0.5024], ["Ga", 0.1667, 0.3333, 0.5024], ["Ga", 0.3333, 0.6667, 0.5024], ["Ga", 0.3333, 0.1667, 0.5024], ["Ga", 0.5, 0.5, 0.5024], ["Ga", 0.6667, 0.8333, 0.5024], ["Ga", 0.5, 0.0, 0.5024], ["Ga", 0.6667, 0.3333, 0.5024], ["Ga", 0.8333, 0.6667, 0.5024], ["Ga", 0.8333, 0.1667, 0.5024], ["N", 0.1667, 0.6667, 0.4883], ["N", 0.3333, 1.0, 0.4883], ["N", 0.1667, 0.1667, 0.4883], ["N", 0.3333, 0.5, 0.4883], ["N", 0.5, 0.8333, 0.4883], ["N", 0.5, 0.3333, 0.4883], ["N", 0.6667, 0.6667, 0.4883], ["N", 0.8333, 1.0, 0.4883], ["N", 0.6667, 0.1667, 0.4883], ["N", 0.8333, 0.5, 0.4883], ["N", 0.0, 0.8333, 0.4883], ["N", 1.0, 0.3333, 0.4883], ["Ga", 0.1667, 0.6667, 0.4453], ["Ga", 0.3333, 1.0, 0.4453], ["Ga", 0.1667, 0.1667, 0.4453], ["Ga", 0.3333, 0.5, 0.4453], ["Ga", 0.5, 0.8333, 0.4453], ["Ga", 0.5, 0.3333, 0.4453], ["Ga", 0.6667, 0.6667, 0.4453], ["Ga", 0.8333, 1.0, 0.4453], ["Ga", 0.6667, 0.1667, 0.4453], ["Ga", 0.8333, 0.5, 0.4453], ["Ga", 0.0, 0.8333, 0.4453], ["Ga", 1.0, 0.3333, 0.4453], ["N", 0.0, 0.5, 0.4313], ["N", 0.1667, 0.8333, 0.4313], ["N", 0.0, 0.0, 0.4313], ["N", 0.1667, 0.3333, 0.4313], ["N", 0.3333, 0.6667, 0.4313], ["N", 0.3333, 0.1667, 0.4313], ["N", 0.5, 0.5, 0.4313], ["N", 0.6667, 0.8333, 0.4313], ["N", 0.5, 0.0, 0.4313], ["N", 0.6667, 0.3333, 0.4313], ["N", 0.8333, 0.6667, 0.4313], ["N", 0.8333, 0.1667, 0.4313], ["Ga", 0.0, 0.5, 0.3883], ["Ga", 0.1667, 0.8333, 0.3883], ["Ga", 0.0, 0.0, 0.3883], ["Ga", 0.1667, 0.3333, 0.3883], ["Ga", 0.3333, 0.6667, 0.3883], ["Ga", 0.3333, 0.1667, 0.3883], ["Ga", 0.5, 0.5, 0.3883], ["Ga", 0.6667, 0.8333, 0.3883], ["Ga", 0.5, 0.0, 0.3883], ["Ga", 0.6667, 0.3333, 0.3883], ["Ga", 0.8333, 0.6667, 0.3883], ["Ga", 0.8333, 0.1667, 0.3883], ["N", 0.1667, 0.6667, 0.3742], ["N", 0.3333, 1.0, 0.3742], ["N", 0.1667, 0.1667, 0.3742], ["N", 0.3333, 0.5, 0.3742], ["N", 0.5, 0.8333, 0.3742], ["N", 0.5, 0.3333, 0.3742], ["N", 0.6667, 0.6667, 0.3742], ["N", 0.8333, 1.0, 0.3742], ["N", 0.6667, 0.1667, 0.3742], ["N", 0.8333, 0.5, 0.3742], ["N", 0.0, 0.8333, 0.3742], ["N", 1.0, 0.3333, 0.3742], ["H", 0.3333, 1.0, 0.3518], ["H", 0.1667, 0.1667, 0.3518], ["H", 0.3333, 0.5, 0.3518], ["H", 0.5, 0.8333, 0.3518], ["H", 0.6667, 0.6667, 0.3518], ["H", 0.6667, 0.1667, 0.3518], ["H", 0.8333, 0.5, 0.3518], ["H", 0.0, 0.8333, 0.3518], ["H", 1.0, 0.3333, 0.3518], ["Ga", 0.0009, 0.4975, 0.0001], ["Ga", 0.1672, 0.8338, 0.0064], ["Ga", 0.0018, 0.9998, 0.0003], ["Ga", 0.1665, 0.3317, 0.0008], ["Ga", 0.3369, 0.6636, 0.9972], ["Ga", 0.3327, 0.1714, 0.9962], ["Ga", 0.5034, 0.4996, 0.0011], ["Ga", 0.673, 0.8343, 0.9987], ["Ga", 0.5017, 0.0013, 0.999], ["Ga", 0.6705, 0.3344, 0.9992], ["Ga", 0.8336, 0.6632, 0.0014], ["Ga", 0.8355, 0.1666, 0.0034], ["N", 0.1702, 0.6665, 0.0131], ["N", 0.3339, 0.0038, 0.0127], ["N", 0.168, 0.1658, 0.0139], ["N", 0.3362, 0.4996, 0.014], ["N", 0.502, 0.8328, 0.012], ["N", 0.502, 0.3301, 0.0134], ["N", 0.6686, 0.6669, 0.0149], ["N", 0.836, 0.0001, 0.0149], ["N", 0.6652, 0.1667, 0.0144], ["N", 0.8365, 0.4987, 0.0146], ["N", 0.9999, 0.8305, 0.0155], ["N", 0.0026, 0.3349, 0.0157], ["Ga", 0.1673, 0.6649, 0.0571], ["Ga", 0.3353, 0.0031, 0.0568], ["Ga", 0.1673, 0.1668, 0.0566], ["Ga", 0.3339, 0.5, 0.0567], ["Ga", 0.5005, 0.8329, 0.0558], ["Ga", 0.5002, 0.3325, 0.0563], ["Ga", 0.6665, 0.6669, 0.0572], ["Ga", 0.8334, 0.9994, 0.0573], ["Ga", 0.6661, 0.1672, 0.057], ["Ga", 0.8335, 0.4994, 0.0571], ["Ga", 0.9986, 0.833, 0.0581], ["Ga", 0.0008, 0.3337, 0.0577], ["N", 0.0, 0.5, 0.0711], ["N", 0.1667, 0.8333, 0.0711], ["N", 0.0, 0.0, 0.0711], ["N", 0.1667, 0.3333, 0.0711], ["N", 0.3333, 0.6667, 0.0711], ["N", 0.3333, 0.1667, 0.0711], ["N", 0.5, 0.5, 0.0711], ["N", 0.6667, 0.8333, 0.0711], ["N", 0.5, 0.0, 0.0711], ["N", 0.6667, 0.3333, 0.0711], ["N", 0.8333, 0.6667, 0.0711], ["N", 0.8333, 0.1667, 0.0711], ["Ga", 0.0, 0.5, 0.1141], ["Ga", 0.1667, 0.8333, 0.1141], ["Ga", 0.0, 0.0, 0.1141], ["Ga", 0.1667, 0.3333, 0.1141], ["Ga", 0.3333, 0.6667, 0.1141], ["Ga", 0.3333, 0.1667, 0.1141], ["Ga", 0.5, 0.5, 0.1141], ["Ga", 0.6667, 0.8333, 0.1141], ["Ga", 0.5, 0.0, 0.1141], ["Ga", 0.6667, 0.3333, 0.1141], ["Ga", 0.8333, 0.6667, 0.1141], ["Ga", 0.8333, 0.1667, 0.1141], ["N", 0.1667, 0.6667, 0.1282], ["N", 0.3333, 1.0, 0.1282], ["N", 0.1667, 0.1667, 0.1282], ["N", 0.3333, 0.5, 0.1282], ["N", 0.5, 0.8333, 0.1282], ["N", 0.5, 0.3333, 0.1282], ["N", 0.6667, 0.6667, 0.1282], ["N", 0.8333, 1.0, 0.1282], ["N", 0.6667, 0.1667, 0.1282], ["N", 0.8333, 0.5, 0.1282], ["N", 0.0, 0.8333, 0.1282], ["N", 1.0, 0.3333, 0.1282], ["Ga", 0.1667, 0.6667, 0.1712], ["Ga", 0.3333, 1.0, 0.1712], ["Ga", 0.1667, 0.1667, 0.1712], ["Ga", 0.3333, 0.5, 0.1712], ["Ga", 0.5, 0.8333, 0.1712], ["Ga", 0.5, 0.3333, 0.1712], ["Ga", 0.6667, 0.6667, 0.1712], ["Ga", 0.8333, 1.0, 0.1712], ["Ga", 0.6667, 0.1667, 0.1712], ["Ga", 0.8333, 0.5, 0.1712], ["Ga", 0.0, 0.8333, 0.1712], ["Ga", 1.0, 0.3333, 0.1712], ["N", 0.0, 0.5, 0.1853], ["N", 0.1667, 0.8333, 0.1853], ["N", 0.0, 0.0, 0.1853], ["N", 0.1667, 0.3333, 0.1853], ["N", 0.3333, 0.6667, 0.1853], ["N", 0.3333, 0.1667, 0.1853], ["N", 0.5, 0.5, 0.1853], ["N", 0.6667, 0.8333, 0.1853], ["N", 0.5, 0.0, 0.1853], ["N", 0.6667, 0.3333, 0.1853], ["N", 0.8333, 0.6667, 0.1853], ["N", 0.8333, 0.1667, 0.1853], ["Ga", 0.0, 0.5, 0.2283], ["Ga", 0.1667, 0.8333, 0.2283], ["Ga", 0.0, 0.0, 0.2283], ["Ga", 0.1667, 0.3333, 0.2283], ["Ga", 0.3333, 0.6667, 0.2283], ["Ga", 0.3333, 0.1667, 0.2283], ["Ga", 0.5, 0.5, 0.2283], ["Ga", 0.6667, 0.8333, 0.2283], ["Ga", 0.5, 0.0, 0.2283], ["Ga", 0.6667, 0.3333, 0.2283], ["Ga", 0.8333, 0.6667, 0.2283], ["Ga", 0.8333, 0.1667, 0.2283], ["N", 0.1667, 0.6667, 0.2423], ["N", 0.3333, 1.0, 0.2423], ["N", 0.1667, 0.1667, 0.2423], ["N", 0.3333, 0.5, 0.2423], ["N", 0.5, 0.8333, 0.2423], ["N", 0.5, 0.3333, 0.2423], ["N", 0.6667, 0.6667, 0.2423], ["N", 0.8333, 1.0, 0.2423], ["N", 0.6667, 0.1667, 0.2423], ["N", 0.8333, 0.5, 0.2423], ["N", 0.0, 0.8333, 0.2423], ["N", 1.0, 0.3333, 0.2423], ["H", 0.3333, 1.0, 0.2648], ["H", 0.1667, 0.1667, 0.2648], ["H", 0.3333, 0.5, 0.2648], ["H", 0.5, 0.8333, 0.2648], ["H", 0.6667, 0.6667, 0.2648], ["H", 0.6667, 0.1667, 0.2648], ["H", 0.8333, 0.5, 0.2648], ["H", 0.0, 0.8333, 0.2648], ["H", 1.0, 0.3333, 0.2648], ["O", 0.8241, 0.527, 0.8879], ["O", 0.5119, 0.2507, 0.7806], ["Ti", 0.803, 0.425, 0.8554], ["Ti", 0.4778, 0.314, 0.7457], ["O", 0.2266, 0.613, 0.9056], ["O", 0.6508, 0.8387, 0.6581], ["O", 0.9477, 0.5301, 0.8301], ["O", 0.5656, 0.9373, 0.8559], ["O", 0.6383, 0.6845, 0.7023], ["Ti", 0.4074, 0.9973, 0.8556], ["O", 0.1923, 0.3153, 0.6554], ["O", 0.4943, 0.8559, 0.8047], ["O", 0.7097, 0.8354, 0.9598], ["O", 0.0396, 0.4169, 0.6926], ["O", 0.9435, 0.85, 0.9059], ["Ti", 0.4888, 0.253, 0.8198], ["O", 0.0049, 0.4784, 0.9595], ["O", 0.8839, 0.2677, 0.7992], ["Ti", 0.3503, 0.3007, 0.9241], ["O", 0.6408, 0.3893, 0.8376], ["Ti", 0.6553, 0.4976, 0.9374], ["O", 0.9707, 0.1159, 0.7649], ["Ti", 0.1227, 0.1271, 0.7427], ["O", 0.3297, 0.4606, 0.919], ["O", 0.8281, 0.1801, 0.9637], ["O", 0.2882, 0.9643, 0.7003], ["Ti", 0.1508, 0.6284, 0.6738], ["O", 0.8425, 0.4889, 0.7053], ["O", 0.8025, 0.0132, 0.8187], ["O", 0.9791, 0.5059, 0.6524], ["O", 0.3849, 0.5994, 0.8092], ["O", 0.7356, 0.7747, 0.8614], ["O", 0.528, 0.3586, 0.9132], ["Ti", 0.1238, 0.9382, 0.6822], ["O", 0.0304, 0.6928, 0.7452], ["Ti", 0.3849, 0.7126, 0.7751], ["O", 0.145, 0.7919, 0.6576], ["Ti", 0.7188, 0.0377, 0.686], ["Ti", 0.645, 0.8646, 0.8792], ["O", 0.6968, 0.6534, 0.9146], ["Ti", 0.0907, 0.7315, 0.8294], ["O", 0.6584, 0.0703, 0.7686], ["Ti", 0.2563, 0.2976, 0.6896], ["O", 0.1476, 0.9792, 0.7512], ["O", 0.7877, 0.7023, 0.7556], ["O", 0.5556, 0.8631, 0.9155], ["Mg", 0.8524, 0.2058, 0.7508], ["O", 0.7876, 0.6644, 0.657], ["Mg", 0.4029, 0.7296, 0.8405], ["O", 0.9828, 0.9493, 0.6553], ["O", 0.1441, 0.3381, 0.8008], ["O", 0.5276, 0.4924, 0.9613], ["Mg", 0.9011, 0.9271, 0.8434], ["O", 0.831, 0.6573, 0.961], ["O", 0.32, 0.6531, 0.6563], ["Ti", 0.5421, 0.0235, 0.9224], ["Mg", 0.6597, 0.4882, 0.6826], ["Ti", 0.9802, 0.4627, 0.7897], ["O", 0.5486, 0.1148, 0.8263], ["Ti", 0.5156, 0.0084, 0.7409], ["O", 0.4731, 0.6824, 0.8757], ["Ti", 0.4774, 0.6382, 0.678], ["O", 0.1405, 0.2936, 0.7214], ["O", 0.0097, 0.4092, 0.7519], ["O", 0.7047, 0.1803, 0.9138], ["O", 0.0816, 0.2715, 0.8603], ["O", 0.3502, 0.8632, 0.7588], ["Ti", 0.1633, 0.8362, 0.7646], ["Ti", 0.1518, 0.4683, 0.9388], ["Ti", 0.1573, 0.4706, 0.7259], ["O", 0.2535, 0.2082, 0.8899], ["O", 0.8322, 0.0275, 0.8822], ["Ti", 0.8332, 0.3064, 0.9409], ["O", 0.4182, 0.0173, 0.8946], ["Ti", 0.8508, 0.8203, 0.943], ["O", 0.071, 0.0832, 0.8277], ["O", 0.1473, 0.6382, 0.7956], ["O", 0.818, 0.1774, 0.6566], ["Ti", 0.825, 0.8241, 0.6799], ["O", 0.5547, 0.9392, 0.7098], ["O", 0.9632, 0.8183, 0.7012], ["O", 0.1425, 0.1004, 0.702], ["O", 0.5014, 0.5191, 0.6559], ["O", 0.6341, 0.473, 0.7287], ["O", 0.5377, 0.7486, 0.7554], ["O", 0.9713, 0.7705, 0.851], ["O", 0.4964, 0.4822, 0.7686], ["Ti", 0.329, 0.4343, 0.7911], ["O", 0.7121, 0.3675, 0.9584], ["Ti", 0.9833, 0.1695, 0.8039], ["O", 0.5082, 0.1605, 0.7267], ["Ti", 0.6437, 0.0239, 0.8098], ["O", 0.3629, 0.3337, 0.8242], ["O", 0.1553, 0.3369, 0.961], ["Ti", 0.8439, 0.5727, 0.7421], ["O", 0.4893, 0.0139, 0.9592], ["O", 0.2953, 0.1141, 0.6568], ["O", 0.3351, 0.1096, 0.844], ["O", 0.3484, 0.5065, 0.7018], ["O", 0.1118, 0.8533, 0.8017], ["Ti", 0.8348, 0.7069, 0.8833], ["Ti", 0.8541, 0.3578, 0.6825], ["O", 0.5099, 0.0467, 0.6587], ["Ti", 0.6155, 0.6364, 0.744], ["O", 0.2903, 0.2544, 0.7585], ["Ti", 0.4286, 0.1165, 0.6841], ["O", 0.4208, 0.2936, 0.6997], ["O", 0.2836, 0.5326, 0.7593], ["O", 0.7796, 0.2005, 0.7099], ["O", 0.324, 0.1961, 0.9567], ["O", 0.3115, 0.6338, 0.9575], ["O", 0.2727, 0.8117, 0.8469], ["O", 0.2114, 0.6559, 0.71], ["O", 0.8207, 0.2724, 0.86], ["O", 0.9975, 0.9563, 0.9621], ["Ti", 0.2179, 0.2151, 0.8513], ["O", 0.6814, 0.3442, 0.6601], ["Ti", 0.3946, 0.6501, 0.9128], ["Ti", 0.9248, 0.2187, 0.8811], ["O", 0.9866, 0.3367, 0.9142], ["O", 0.8319, 0.4725, 0.7744], ["O", 0.8275, 0.9785, 0.7003]]}, "definitions": "The barrier for holes is the channel's valence edge less the insulator's, and that for electrons is the insulator's conduction edge less the channel's. By our own rule, the glass's valence edge passes over one filled level for every 20 anions, which in oxides usually puts it 0.2 to 0.7 eV under the highest, and with nitrogen can put it further. Its conduction edge passes over up to as many empty levels that are spread over fewer than ten atoms.", "run_times": ["r²SCAN and HSE06 on the channel's crystal (4 atoms): 11 s on 16 vCPUs (Intel Xeon).", "melt, quench and vibrations of the glass with PET-MAD, 6 runs (107 atoms): 1,479 to 1,655 s each on 4 vCPUs (Intel Xeon).", "r²SCAN relaxation of the glass in the DFT code, 6 runs (107 atoms): 259 to 1,138 s each on 16 vCPUs (Intel Xeon).", "levels of the glass in the DFT code, once with HSE06 and twice with dielectric-dependent PBE0, 6 runs (107 atoms): 349 to 669 s each on 16 vCPUs (AMD EPYC, Intel Xeon).", "melt and quench of the insulator on the channel with PET-MAD, 10 runs (290 atoms): 891 to 1,621 s each on 16 vCPUs (AMD EPYC, Intel Xeon).", "r²SCAN relaxation of the stack in the DFT code, 10 runs (380 atoms): 381 to 941 s each on 16 vCPUs (AMD EPYC, Intel Xeon)."]}